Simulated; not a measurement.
{"step": "SiHCl3* → SiHCl2* + Cl*", "covered_by": "(CH3)3CN*, 4 in the cell, or 2.4 a nm²", "face": "tetragonal MoSi₂(112)", "about": "Part of a network of reactions for the thermal atomic layer deposition of MoSi2 on itself. The slab was cut from the crystal at rev-vdW-DF2's lattice (a = 3.215, c = 7.867 Å), and is 8.3 Å thick, with its lowest 57% of atoms held and Si outermost. In rev-vdW-DF2 it had the lowest surface energy of 19 endings of 9 low-index faces that aren't polar, each in its smallest cell, at chemical potentials midway between those of the film's equilibria with its two neighbouring solids. In rev-vdW-DF2's tests of this slab with Cl, CO and an adatom, a finer k-mesh than the energies' moved an energy of adsorption by up to 0.02 eV (1.8%), a wider cell (where the site was the same) by 0.03 eV (2.3%), and more held layers by 0.09 eV (7.4%), where the percentages are of those energies' mean size. Its outer atoms shift off their symmetric places, in patterns that lie within 0.02 eV a cell of one another. The film is taken to be this form of the crystal, though it may grow in another, or be amorphous.", "method": "Plane-wave PAW DFT in our DFT code. rev-vdW-DF2 made the structures and vibrations, from starts that learned potentials proposed, and r²SCAN+rVV10, optB88-vdW and RPBE are single points on those structures. optB88-vdW is close kin to rev-vdW-DF2, so their agreement shows little. RPBE has no dispersion, so it binds large fragments too weakly, to the slab and to each other. A star marks what is adsorbed. Energies are electronic, with no zero-point energy unless they say so. PET-MAD ran with D3 dispersion. The slab is Mo32Si80, with its lowest 64 atoms held, in a cell of 1.65 nm² by 27.5 Å, with a dipole correction. Its k-mesh is 2×2 shifted for structures and 2×2 shifted for energies, which are extrapolated from a Gaussian smearing of 0.2 eV. Each energy had a search for lower electronic states. rev-vdW-DF2's also tested for a magnet, and the other methods have spin only where it found one. In a bond or a structure the slab's atoms are marked (s) and the layer's (l), and z is from the slab's highest atom under the layer alone. Atoms count as bonded within 1.22 times the sum of their covalent radii plus 0.1 Å, and hollows of different stacking aren't told apart. Wavenumbers are with the slab held still, so by the reduced mass the stretch of a bond to one of its atoms is too low, by up to about half where that atom is much the lighter. The layer is held still too, so the stretch of a heavy atom's bond to one of its light atoms can be several times too low. The layer's copies are spectators, and whatever the equation names is added to them. Every structure has that same count, which stay whole on the slab but are arranged anew, and its energy is taken against the layer alone, as its own search arranged it, which needn't be the lowest way. What is added can squeeze the spectators into the rest of a small cell, which can cost more than on a wide face at this coverage. Only a metal atom that is added, bare or in a complex, may bond to spectators, and not if one of its ligands is their like. Any other bond to one counts as another species, and so as another step. Whether such a layer would form, or last at a process's temperature, isn't tested here. Each reactant and product is at its lowest found, in a cell of its own with the whole layer. But SiHCl3* was sought by landing the free molecule, so a lower form may lie behind a barrier. A path may pass through such a form, and the values still count from the given one.", "the_layer_alone_in_rev-vdW-DF2": {"copies_by_their_bonds": {"N to 1 Mo and 2 Si": 4}}, "search": "The learned potential PET-MAD began 18 scans and 40 guesses with the bonds half made, tried tops in 128 further arrangements of the spectators, and refined the lowest. DFT tried 1 of its lowest paths, and a lower one may exist. Moves between sites, of the spectators too, are taken to be faster than the step.", "known_errors": ["Against 15 barriers of small molecules on Ru, Rh, Ir and NiAl, derived from measurements (three are those of functionals that match molecular beams, one of them RPBE), the mean absolute error was 0.41 eV (46% of the mean size) in rev-vdW-DF2, 0.50 (55%) in r²SCAN+rVV10, 0.35 (39%) in optB88-vdW and 0.16 (18%) in RPBE. On average rev-vdW-DF2 put the 7 from the gas 0.56 eV (77%) too low, the 5 splittings on the surface 0.29 eV (31%) too low and the 3 recombinations 0.28 eV (22%) too high. In rev-vdW-DF2, 29 differences between them of over 0.2 eV (0.87 on average) were 58% off, and 86% had the right sign. So rev-vdW-DF2 missed our pass mark (0.2 eV and 25%, with differences under 50% off and 85% right in sign). RPBE met it. Trends between faces are barely tested. No measured case had a halogen, a precursor or a large ligand, or was on Mo or a silicide.", "That check is of clean faces. Among spectators only two values were checked, water's binding among O on Ru and CO's barrier to burning among O on Rh (with 0.44 of a layer, against the measured 0.5), and the mean absolute error was 0.18 eV (20% of the mean size) in rev-vdW-DF2, 0.33 (37%) in r²SCAN+rVV10, 0.18 (21%) in optB88-vdW and 0.27 (30%) in RPBE. These are too few for a pass.", "A lower arrangement may exist. A fragment that is no step's reactant has seldom had such a start.", "Of 161 random states and tops on covered faces, a search twice as long from another seed found one lower by over 0.1 eV for 29 (18%), by 1.12 eV at most, and only a higher one for 25. It found one for 1 of the 2 that had none.", "In 14 random cases with no spin in the narrower cells, VASP's r²SCAN+rVV10 gave the saddles' heights over their two ends within 0.008 eV of this program's on average (1.0% of their mean size), and 0.04 eV at worst."], "outcome": "The top is a saddle that was converged on DFT's forces, with a negative curvature along its mode. DFT relaxations from its two sides gave the structures before and after it. Those could stop at 0.05 eV/Å, so either may be a shelf and no true minimum.", "top_above_the_reactants_eV": {"covered": {"rev-vdW-DF2": 1.57, "r²SCAN+rVV10": 1.55, "optB88-vdW": 1.56, "RPBE": 2.48, "range": "0.93 eV, 52% of their mean size (0.02 eV without RPBE)"}, "clean": {"rev-vdW-DF2": 0.56, "r²SCAN+rVV10": 0.69, "optB88-vdW": 0.65, "RPBE": 0.81}}, "top_above_the_free_molecule_eV": {"covered": {"rev-vdW-DF2": 1.2, "r²SCAN+rVV10": 1.19, "optB88-vdW": 1.04, "RPBE": 2.67, "range": "1.63 eV, 107% of their mean size (0.16 eV without RPBE)", "signs": "agree"}, "clean": {"rev-vdW-DF2": 0.17, "r²SCAN+rVV10": 0.28, "optB88-vdW": 0.15, "RPBE": 1.04}}, "top_above_the_products_eV": {"covered": {"rev-vdW-DF2": 2.35, "r²SCAN+rVV10": 2.5, "optB88-vdW": 2.39, "RPBE": 2.37, "range": "0.15 eV, 6% of their mean size (0.15 eV without RPBE)"}, "clean": {"rev-vdW-DF2": 1.86, "r²SCAN+rVV10": 2.09, "optB88-vdW": 1.94, "RPBE": 2.06}}, "reaction_energy_eV": {"covered": {"rev-vdW-DF2": -0.78, "r²SCAN+rVV10": -0.95, "optB88-vdW": -0.83, "RPBE": 0.11, "range": "1.06 eV, 159% of their mean size (0.17 eV without RPBE)", "signs": "differ, but only by RPBE's"}, "clean": {"rev-vdW-DF2": -1.3, "r²SCAN+rVV10": -1.4, "optB88-vdW": -1.29, "RPBE": -1.25}}, "rates": {"about": "By transition-state theory, at kT/h over the highest in free energy of the top and the two sides, with no tunnelling, diffusion or count of equivalent paths. Where two fragments meet, a constant is per site, and is to be multiplied by both coverages. The adsorbate's atoms vibrate harmonically on a rigid slab, with imaginary modes and those under 50 cm⁻¹ raised to that, which understates the entropy of what is loosely bound. They leave out the layer's own vibrations and the entropy of its arrangements.", "°C": [200, 300, 400], "forward": {"rev-vdW-DF2_zero_point_change_to_the_top_eV": -0.04, "rev-vdW-DF2_prefactor_over_the_top_at_300_°C_per_s": "3.4e+11", "log10_rate_constant_per_s": {"rev-vdW-DF2": [-4.8, -1.9, 0.1], "r²SCAN+rVV10": [-4.6, -1.8, 0.2], "optB88-vdW": [-4.7, -1.8, 0.2], "RPBE": [-14.5, -9.9, -6.7], "range": [9.9, 8.1, 6.9], "range_without_RPBE": [0.2, 0.1, 0.1]}}, "backward": {"rev-vdW-DF2_zero_point_change_to_the_top_eV": -0.02, "rev-vdW-DF2_prefactor_over_the_top_at_300_°C_per_s": "3.0e+12", "log10_rate_constant_per_s": {"rev-vdW-DF2": [-12.3, -7.9, -4.9], "r²SCAN+rVV10": [-14.0, -9.3, -6.1], "optB88-vdW": [-12.7, -8.3, -5.2], "RPBE": [-12.6, -8.2, -5.1], "range": [1.7, 1.4, 1.2], "range_without_RPBE": [1.7, 1.4, 1.2]}}, "from_the_gas": {"about": "Of an ideal gas that is trapped at every collision, and then either leaves or takes this step, on 15 sites a nm². It assumes a free way to where the path begins, which may be a ready hole in the layer, so the real chance may be orders of magnitude lower.", "collisions_per_site_and_s_at_10_Pa": [6900.0, 6300.0, 5800.0], "log10_chance_per_collision_if_the_way_in_is_free": {"rev-vdW-DF2": [-17.4, -15.0, -13.3], "r²SCAN+rVV10": [-17.3, -14.9, -13.2], "optB88-vdW": [-15.7, -13.6, -12.1], "RPBE": [-33.1, -27.9, -24.3], "range": [17.4, 14.3, 12.2], "range_without_RPBE": [1.7, 1.4, 1.2]}}}, "in_rev-vdW-DF2": {"apart": {"SiHCl3*": "it lies clear of the slab", "Cl*": "Cl to 1 Si", "SiHCl2*": "Si to 1 Si"}, "along_the_path": {"before": {"eV_against_the_top_on_the_structures_mesh": -1.61, "parting_Si2–Cl5_Å": 2.05, "bonded": "it lies clear of the slab"}, "top": {"eV_against_the_top_on_the_structures_mesh": 0.0, "parting_Si2–Cl5_Å": 2.95, "bonded": "Si to 1 Si"}, "after": {"eV_against_the_top_on_the_structures_mesh": -0.08, "parting_Si2–Cl5_Å": 3.55, "bonded": "Si to 1 Si"}}, "at_the_top": {"bonds_to_the_slab_Å": {"Si2–Si(s)": [2.49]}, "own_bonds_Å": {"Cl1–Si2": 2.08, "Si2–H3": 1.47, "Si2–Cl4": 2.07}, "bader_charge_e": -0.69, "bader_charges_e": {"Cl1": -0.74, "Si2": 2.09, "H3": -0.59, "Cl4": -0.73, "Cl5": -0.72}, "work_function_eV": {"the_layer_alone": 3.35, "with_it": 4.88}, "wavenumbers_cm-1": "147i 71 81 86 117 121 123 135 199 215 470 503 557 633 2238", "to_the_nearest_spectators_Å": ["Cl1–H(l) 2.46", "Si2–H(l) 2.47", "Cl1–H(l) 2.61"], "structure_Å": "Cl1 0.00 0.00 2.74; Si2 1.02 -1.80 2.55; H3 2.45 -1.55 2.25; Cl4 0.38 -2.92 4.17; Cl5 2.90 -0.75 4.58; Si(s) 0.42 -2.60 0.27; H(l) -0.57 2.34 2.23; H(l) 2.02 -4.04 2.29; H(l) 2.35 1.13 2.57"}}, "notes": ["Some of the clean face's values are from a cell of another width.", "The two faces' tops are bound in unlike ways, so their difference includes a change of path.", "In RPBE the reactant lies above the free molecule at this structure, so barriers and rates from that state mean little there."], "doubts": ["Some of these results are doubtful; see the notes after them."], "notes_on_the_results": {"doubts": ["In rev-vdW-DF2 1 of 5 starts of SiHCl2* on the clean face didn't stay as they were. The lowest of those became SiHCl* + Cl*, 0.03 eV below the given state, which may be short-lived.", "In rev-vdW-DF2 the minimum just after the top is shallow, and lies about 2.27 eV above the products' own states. The way on from there wasn't followed, so the barrier may be too low.", "Past the top one product has yet to bond to the surface. DFT didn't follow the rest of the way, so the barrier may be too low."]}, "run_times": ["a search for a fragment's layers with the learned potential PET-MAD (224 atoms): 6,146 s on 16 vCPUs (AMD EPYC).", "anneals by molecular dynamics, and relaxations with a learned potential, and not DFT (168 atoms): 145 s on one shared H100.", "relaxations with a learned potential, and not DFT (168 atoms): 2 s on one shared H100.", "rev-vdW-DF2 relaxation of a slab in our DFT code, 2 runs (168 atoms): 158 to 233 s each on 16 vCPUs (AMD EPYC).", "rev-vdW-DF2 single point on a slab in our DFT code, with a search for lower electronic states, 3 runs (168 to 173 atoms): 53 to 275 s each on 16 vCPUs (AMD EPYC).", "a search for a fragment's poses with the learned potential PET-MAD (117 atoms): 545 s on 16 vCPUs (Intel Xeon).", "a search for a step's saddles with the learned potential PET-MAD, 2 runs (117 to 173 atoms): 2,627 to 3,991 s each on 16 vCPUs (AMD EPYC, Intel Xeon).", "a search for a fragment's poses among spectators with the learned potential PET-MAD (173 atoms): 917 s on 16 vCPUs (Intel Xeon).", "rev-vdW-DF2 search for a saddle and its ends in our DFT code, with the learned potential PET-MAD choosing the steps (173 atoms): 2,223 s on 16 vCPUs (Intel Xeon).", "r²SCAN+rVV10 single point on a slab in our DFT code, with a search for lower electronic states, 2 runs (168 to 173 atoms): 145 to 156 s each on 16 vCPUs (AMD EPYC).", "optB88-vdW single point on a slab in our DFT code, with a search for lower electronic states, 2 runs (168 to 173 atoms): 53 to 172 s each on 16 vCPUs (AMD EPYC, Intel Xeon).", "RPBE single point on a slab in our DFT code, with a search for lower electronic states, 2 runs (168 to 173 atoms): 41 to 55 s each on 16 vCPUs (AMD EPYC, Intel Xeon).", "rev-vdW-DF2 force constants of an adsorbate by finite differences in our DFT code (173 atoms): 580 s on 16 vCPUs (AMD EPYC)."]}